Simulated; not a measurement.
{"formula": "AgIn(SeO4)2", "space_group": "C2/m", "property": "large polarons", "method": {"name": "r²SCAN, by Fröhlich's model and Feynman's solution of it, from the band masses, the Born charges and the vibrations at Γ", "program": "dft", "known_error": "In our tests on six simple semiconductors and halides, the electrons' coupling lay within 20% of the value that follows from measurements in five (listed by Devreese, arXiv:cond-mat/0004497) and was half of it in CuCl (whose measured phonon we took from memory), and holes, edges of d or f bands and compounds of Pb, Bi or Po weren't tested."}, "notes": ["Spin–orbit coupling is left out. Where an edge is made of the levels of In or Se, other than s levels, it can change that carrier's mass severalfold, and the other values change with the mass.", "Masses are in electron masses, at the polar phonons' energy from each band edge, and α is the Fröhlich coupling. The model leaves out short-range forces, which can trap a carrier whatever its α.", "Here k is in the reciprocal vectors of the cell that is given.", "The remaining notes are on the crystal's structure and ground state.", "r²SCAN puts Cu's and Ag's filled d levels too high, so such a compound's gap is typically 0.8 to 1.5 eV too narrow, and can close."], "caution": "Some of these results are doubtful; see the notes after them.", "structure": {"cell": {"a": 8.428, "b": 5.609, "c": 7.409, "beta": 89.22}, "sites": [["Ag", "2a", 0, 0, 0], ["In", "2c", 0, 0, 0.5], ["Se", "4i", 0.3625, 0, 0.2715], ["O", "4i", 0.2494, 0, 0.4555], ["O", "4i", 0.273, 0, 0.0809], ["O", "8j", 0.021, 0.2602, 0.715]], "relaxed_in": "r²SCAN", "starting_structure": "a calculated one, made by putting other elements into a structure from the Materials Project or the Crystallography Open Database and relaxing it with the learned potential PET-OMat"}, "values": {"electron_frohlich_coupling": 2.42, "electron_polaron_binding_meV": 93, "electron_polaron_mass_m_e": 0.68, "hole_frohlich_coupling": null, "hole_polaron_binding_meV": null, "hole_polaron_mass_m_e": null, "mean_longitudinal_polar_phonon_meV": 37}, "ground_state": {"method": "r²SCAN", "program": "dft", "energy_above_hull_meV_per_atom": 1, "magnetic_order": "none"}, "notes_on_the_results": {"notes": ["ε∞ is 3.28 and ε₀ is 8.38, and 1/ε∞ − 1/ε₀, as a mean over directions, is 0.180. The longitudinal polar modes that screen most lie between 12 and 113 meV. One mean stands for them only roughly.", "Electrons, at Γ: the conductivity mass is 0.41, and α uses ⟨√m⟩² = 0.41. Summed over the polar modes, α is 2.42, and with a mean phonon of 37 meV the length √(ħ/2mω) is 15.8 Å. The polaron is bound by 93.0 meV, and its mass is 0.68.", "Holes, at the zone-boundary point k = (0.5, 0.5, 0): by our interpolation, one of their bands is flat, or curves the other way, in some direction, so no mass is given, and the model isn't applied.", "Each band within 0.12 eV of an edge is calculated out to 0.4 Å⁻¹ from it, and interpolated smoothly between the calculated directions. The conductivity mass is from the carriers' mean squared speed in those bands, by Boltzmann's weights. Their kT is set to two fifths of the phonons' energy, so that a parabolic band's current would be carried at that energy.", "For the coupling and the range of masses, a band is taken as a parabola in each direction, which understates α and the polaron's mass where it flattens further out. Where it doesn't reach the phonons' energy, the parabola is fitted where it comes nearest to that, and is rough. In the coupling, a split-off band counts by its Boltzmann factor at 300 K, or is left out if it's over 0.04 eV away and flat in some direction. A polaron's mass is the conductivity mass times the factor that Feynman's whole solution gives for the ellipsoid that best fits its band.", "With so narrow a calculated gap, ε∞ and a light band's mass can be far off, and the polarons' values with them."]}, "run_times": {"this_property": ["r²SCAN DFPT Γ-point phonons, permittivity and Born charges with their ground state (12 atoms, 96 k-points, further k-points of its own for the field's response): 40 s on 16 vCPUs (AMD EPYC).", "r²SCAN single point with band energies, 2 runs (12 atoms, 48 k-points): 5 s (bands at 105 k-points) and 7 s (bands at 189 k-points) on 16 vCPUs (AMD EPYC).", "r²SCAN single point with band energies (12 atoms, 48 k-points, bands at 190 k-points): 21 s on 4 vCPUs (Intel Xeon).", "Together these used 15 vCPU-minutes."]}}